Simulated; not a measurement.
{"formula": "AlH2P3O10", "space_group": "P2_1/c", "property": "band gap", "method": {"name": "HSE06, without phonons or spin–orbit coupling, but for the values that name the coupling", "program": "dft"}, "notes": ["Coordinates of k are in the reciprocal axes of the conventional cell."], "structure": {"cell": {"a": 7.256, "b": 8.545, "c": 12.379, "beta": 113.17}, "sites": [["Al", "4e", 0.245, 0.0654, 0.2058], ["H", "4e", 0.2333, 0.1341, 0.4459], ["H", "4e", 0.2595, 0.6805, 0.8908], ["P", "4e", 0.1428, 0.1152, 0.7938], ["P", "4e", 0.2083, 0.6157, 0.4783], ["P", "4e", 0.3567, 0.1105, 0.6384], ["O", "4e", 0.0131, 0.1422, 0.0829], ["O", "4e", 0.0767, 0.5787, 0.7474], ["O", "4e", 0.1983, 0.2145, 0.3108], ["O", "4e", 0.2101, 0.0804, 0.5098], ["O", "4e", 0.2265, 0.0379, 0.7066], ["O", "4e", 0.2635, 0.0327, 0.9153], ["O", "4e", 0.2899, 0.5796, 0.6063], ["O", "4e", 0.3299, 0.7447, 0.9603], ["O", "4e", 0.394, 0.2197, 0.1703], ["O", "4e", 0.459, 0.5121, 0.8315]], "relaxed_in": "r²SCAN", "starting_structure": "a measured one from the Crystallography Open Database"}, "values": {"band_gap_eV": 8.0, "gap_type": "direct", "valence_top_at": "Γ", "conduction_bottom_at": "Γ", "least_direct_gap_eV": 8.0, "band_gap_with_spin_orbit_eV": 8.0}, "ground_state": {"method": "r²SCAN", "program": "dft", "energy_above_hull_meV_per_atom": 0, "band_gap_eV": 6.75, "magnetic_order": "none"}, "notes_on_the_results": {"notes": ["The valence bands are as high at the zone-boundary point k = (0.5, 0, 0), to within 0.01 eV.", "Spin–orbit coupling doesn't change the gap in r²SCAN on this structure, and so is taken not to change HSE06's."], "on_the_method": {"known_error": "In our tests on 19 crystals other than halides to which it gave over 6 eV, HSE06 missed the measured gap, mostly an edge of absorption, by 0.65 eV on average, and was usually too narrow."}}, "run_times": {"this_property": ["HSE06 single point with band energies (64 atoms, 12 k-points, bands at 6 k-points): 41 s on 32 vCPUs (Intel Xeon).", "r²SCAN+SOC single point with band energies (64 atoms, 18 k-points, with a search for the band edges over many further k-points): 55 s on 16 vCPUs (AMD EPYC).", "Together these used 37 vCPU-minutes.", "Of these, the runs added for a study of the band edges with spin–orbit coupling (methods run: r²SCAN+SOC) used 15 vCPU-minutes.", "A calculation may also rest on runs that weren't added for it."]}}